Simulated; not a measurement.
{"formula": "ScGaO3", "space_group": "P6_3/mmc", "property": "effective masses", "method": {"name": "r²SCAN without spin–orbit coupling or phonons, as the bare bands' conductivity masses, averaged over each edge's carriers at 300 K", "program": "The DFT code and BoltzTraP2 26.3.1", "known_error": "In our tests against HSE06 with spin–orbit coupling, r²SCAN's mean masses were 8% off for the electrons of 12 semiconductors and 13% off for the holes of nine, which were mostly too light."}, "notes": ["A carrier's mass is the harmonic mean over directions.", "The distance to the next band is the least at one k-point, among the states within 0.1 eV of the edge.", "The remaining notes are on the crystal's structure and ground state.", "The gap in r²SCAN is typically 20 to 30% too narrow, by our tests."], "caution": "The crystal's structure or ground state is in some doubt; see the notes after the results.", "values": {"electron_mass_mₑ": 0.41, "electron_masses_by_direction_mₑ": {"in the ab plane": 0.4, "along c": 0.43}, "electron_density_of_states_mass_mₑ": 0.4, "effective_density_of_conduction_states_at_300_K_per_cm3": 6.3e+18, "conduction_bottom_at": "Γ", "distance_to_the_next_conduction_band_eV": 0.96, "hole_mass_mₑ": 1.3, "hole_masses_by_direction_mₑ": {"in the ab plane": 1.4, "along c": 1.1}, "hole_density_of_states_mass_mₑ": 1.9, "effective_density_of_valence_states_at_300_K_per_cm3": 6.5e+19, "valence_top_at": "K", "distance_to_the_next_valence_band_eV": 0.4}, "structure": {"cell": {"a": 3.286, "c": 11.755}, "sites": [["Sc", "2a", 0, 0, 0], ["Ga", "2c", "1/3", "2/3", 0.25], ["O", "2b", 0, 0, 0.25], ["O", "4f", "1/3", "2/3", 0.0841]], "relaxed_in": "r²SCAN", "starting_structure": "a calculated one from the Alexandria database"}, "ground_state": {"method": "r²SCAN", "program": "dft", "energy_above_hull_meV_per_atom": 14, "magnetic_order": "none"}, "notes_on_the_results": {"notes": ["The remaining notes are on the crystal's structure and ground state.", "The crystal lies 14 meV per atom above another structure of this formula, one from the Materials Project in space group P6_3cm."]}, "run_times": {"this_property": ["r²SCAN single point with band energies, 3 runs (10 atoms, 98 k-points): from 6 s (bands at 63 k-points) to 8 s (bands at 103 k-points) on 4 vCPUs (AMD EPYC), summing to 20 s.", "r²SCAN single point with band energies, 3 runs (10 atoms, 98 k-points): from 4 s to 7 s (both of those: bands at 320 k-points) on 16 vCPUs (AMD EPYC), summing to 16 s.", "BoltzTraP2, band interpolation and Boltzmann transport (10 atoms, 4 bands, 443 irreducible k-points): 54 s on 4 vCPUs (AMD EPYC).", "Together these used 9.2 vCPU-minutes."]}}